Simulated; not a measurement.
{"property": "binding energies and charge levels of a defect pair", "host": "monoclinic HfO₂", "formula": "HfO2", "space_group": "P2_1/c", "defect": "Ca on a site of Hf next to an interstitial H", "symbol": "Ca_Hf–H_i", "method": "The defects' values and the gaps are calculated by DFT, and not measured. The main ones are the hybrid HSE06's, with PBE0's and r²SCAN's beside them where those were obtained. The program is the DFT code (and for some runs version 0.2.0), a plane-wave PAW code, at 420 eV, with one mean-value k-point in each supercell. In every functional the cell is held at r²SCAN's lattice, and the host's sites and the distances between them are r²SCAN's. At each charge r²SCAN relaxed many starts in the small cell (sites, bonds made or broken, spins and random moves), and the best of those in the main cell. HSE06 then relaxed the best few at the charges that might be stable, with further starts where a carrier might settle on one atom. PBE0, whose gap is wider, relaxed HSE06's lowest states again. Charged cells have Kumagai and Oba's correction (Phys. Rev. B 89, 195205), by our own code, with the static permittivity. Band edges are the perfect crystal's in the same functional, a hybrid's from a coarse mesh plus r²SCAN's change to a fine one, and they aren't shifted to the measured gap. As a check of the size, r²SCAN's lowest structures were relaxed again in the large cell. There is no spin–orbit coupling, dispersion term or vibrational energy. Each run's spin is collinear and fixed. Open shells with no net spin were tried only on dangling bonds in a covalent crystal, or where some moments had turned over by themselves. Holes on separate anions were mostly tried only with parallel spins, so their net spin is undecided.", "known_error": "Against 60 measured levels of pairs, most of them in Si and none a deep one in an oxide, this method's HSE06 missed by 0.09 eV on average and by at most 0.42, so close levels or spins may be in the wrong order, and 14 of the 60 came out metastable or at or beyond a band's edge. Against 18 measured binding energies HSE06 missed by 0.21 eV on average and by at most 0.74, nearly always binding too strongly. Other functionals' values weren't checked against measurements. Levels in wide-gap oxides and nitrides are probably less sure, since they move with the share of exact exchange. The large cell moved about 95% of r²SCAN's levels and bindings by 0.09 eV or less, though it tends to move a layered host's further. Searching 61 defects again, with three times the random moves, found a lower state in HSE06 for 5 of them, by 0.2 to 0.5 eV, and at 7 of 183 stable charges.", "definitions": "The two parts are nearest neighbours of their kinds of site, and an interstitial lies beside its partner or on an atom beside it. A binding energy is the separate parts' energy less the pair's, so it's positive where they attract. At a fixed charge the parts share it in the cheapest way that their counted states allow, which may leave a hole (h⁺) or an electron (e⁻) to the crystal. At a given Fermi level each has its own stable charge, and electrons come and go at that level. A neutral defect is the lowest of its neutral state and its charged ones with their carriers given to the crystal, at the band's edge or self-trapped. Each charge has the lowest sites, shape and spin that were found for it, so a level may join states on unlike sites. Levels are thermodynamic. Stable charges, structures and unlabelled values are HSE06's. A level at or just beyond an edge is of a localised state, and may lie inside the real gap, above all where HSE06's is too narrow. Another functional's values are for the same charges, from its own valence band, and may lie outside its own gap. They're left out where no such state was obtained in it, or its lowest isn't counted. A state isn't counted if a carrier has over 30% of its weight spread on the far half of the atoms, so shallow, hydrogen-like levels are missing, and such a donor or acceptor shows as charged across the gap. Nor is one in which the host breaks down at an extreme charge, by joining its anions with more holes than the parts bring or by further atoms leaving their sites, though most that have a milder charge's shape do count, as do most pairs with v_O at +2. Such states weren't searched in full. A state's energy is its cell's less the perfect cell's, with its electrons exchanged at the valence band's top and no reservoir for its atoms. Its nearest atoms are in Å from its middle. An atom's moment is the spin in its share of the cell, which can be a neighbour's dangling bond's. A small v is a vacancy.", "notes_with_values_in_HSE06_unless_they_name_another_method": ["Some of these results are doubtful; see the notes after them."], "band_gap_eV": {"HSE06": 5.69, "PBE0": 6.45, "r2SCAN": 4.59}, "binding_energies": {"at_fixed_charge": [{"reaction": "Ca_Hf(0) + H_i(+1) + h⁺ → Ca_Hf–H_i(+2)", "doubt": "Undecided, since in HSE06 it would move by -0.4 eV with the rearranged states that aren't counted.", "binding_eV": {"HSE06": 0.37}}, {"reaction": "Ca_Hf(0) + H_i(+1) → Ca_Hf–H_i(+1)", "binding_eV": {"HSE06": 0.24, "PBE0": 0.24, "r2SCAN": 0.21, "r2SCAN_in_the_large_cell": 0.22}}, {"reaction": "Ca_Hf(-2) + H_i(+1) → Ca_Hf–H_i(-1)", "binding_eV": {"HSE06": 0.88, "PBE0": 0.88, "r2SCAN": 0.86, "r2SCAN_in_the_large_cell": 0.87}}, {"reaction": "Ca_Hf(-2) + H_i(-1) → Ca_Hf–H_i(-3)", "binding_eV": {"HSE06": -0.2, "PBE0": -0.19, "r2SCAN": -0.18, "r2SCAN_in_the_large_cell": -0.21}}], "by_fermi_level_in_HSE06": [{"fermi_level": "the host's own trapped hole's", "reaction": "Ca_Hf(0) + H_i(+1) → Ca_Hf–H_i(+2) + e⁻", "doubt": "Undecided, since in HSE06 it would move by -0.9 eV with the rearranged states that aren't counted.", "binding_eV": {"HSE06": 0.37}}, {"fermi_level": "mid-gap", "reaction": "Ca_Hf(-2) + H_i(+1) → Ca_Hf–H_i(-1)", "binding_eV": {"HSE06": 0.88}}, {"fermi_level": "the conduction band's bottom", "reaction": "Ca_Hf(-2) + H_i(-1) → Ca_Hf–H_i(-3)", "binding_eV": {"HSE06": -0.2}}], "between_neutral_defects_in_HSE06": {"binding_eV": {"HSE06": 4.55}, "with_their_carriers_in_the_crystal": []}}, "stable_charges_in_HSE06": [2, 1, -1, -3], "charge_transition_levels": [{"transition": "(+2/+1)", "above_valence_band_eV": {"HSE06": 0.24, "PBE0": 0.62}, "below_conduction_band_in_HSE06_eV": 5.44}, {"transition": "(+1/-1)", "above_valence_band_eV": {"HSE06": 0.9, "PBE0": 1.28, "r2SCAN": 0.07, "r2SCAN_in_the_large_cell": 0.08}, "below_conduction_band_in_HSE06_eV": 4.79}, {"transition": "(-1/-3)", "above_valence_band_eV": {"HSE06": 4.59, "PBE0": 4.98, "r2SCAN": 3.77, "r2SCAN_in_the_large_cell": 3.78}, "below_conduction_band_in_HSE06_eV": 1.1}], "levels_of_metastable_charges_between": [{"transition": "(+1/0)", "above_valence_band_eV": {"HSE06": 1.13}, "below_conduction_band_in_HSE06_eV": 4.56}, {"transition": "(0/-1)", "above_valence_band_eV": {"HSE06": 0.67}, "below_conduction_band_in_HSE06_eV": 5.02}, {"transition": "(-2/-3)", "above_valence_band_eV": {"HSE06": 3.39, "r2SCAN": 2.59}, "below_conduction_band_in_HSE06_eV": 2.3}], "parts_alone": {"Ca_Hf": {"stable_charges_in_HSE06": [0, -2], "charge_transition_levels": [{"transition": "(0/-2)", "above_valence_band_eV": {"HSE06": 1.22, "PBE0": 1.6, "r2SCAN": 0.4, "r2SCAN_in_the_large_cell": 0.41}, "below_conduction_band_in_HSE06_eV": 4.47}], "levels_of_metastable_charges_between": [{"transition": "(0/-1)", "above_valence_band_eV": {"HSE06": 1.55, "PBE0": 1.93, "r2SCAN": 0.52, "r2SCAN_in_the_large_cell": 0.55}, "below_conduction_band_in_HSE06_eV": 4.13}, {"transition": "(-1/-2)", "above_valence_band_eV": {"HSE06": 0.89, "PBE0": 1.27, "r2SCAN": 0.27, "r2SCAN_in_the_large_cell": 0.26}, "below_conduction_band_in_HSE06_eV": 4.8}]}, "H_i": {"stable_charges_in_HSE06": [1, -1], "charge_transition_levels": [{"transition": "(+1/-1)", "above_valence_band_eV": {"HSE06": 4.05, "PBE0": 4.44, "r2SCAN": 3.25, "r2SCAN_in_the_large_cell": 3.24}, "below_conduction_band_in_HSE06_eV": 1.63}], "levels_of_metastable_charges_between": [{"transition": "(+1/0)", "above_valence_band_eV": {"HSE06": 5.44, "r2SCAN": 4.51}, "below_conduction_band_in_HSE06_eV": 0.25}, {"transition": "(0/-1)", "above_valence_band_eV": {"HSE06": 2.67, "r2SCAN": 1.98}, "below_conduction_band_in_HSE06_eV": 3.02}]}}, "states": [{"method": "HSE06", "charge": 2, "stable_for_fermi_levels_eV": [0.0, 0.24], "net_spin_μB": 1, "structure": "One Ca lies on a 7-fold site of Hf, with 7 O at 2.22 to 2.35 Å and 1 H at 2.42 Å. One H lies between the sites, with 1 O at 0.97 Å. Those two atoms are 2.42 Å apart. Of the host's other atoms, these have drawn together: O–O from 2.79 to 1.45 Å. Of the host's other atoms, these have drawn apart: Hf–O from 2.14 to 3.13 Å. Its largest moments, in μB, are 0.80 on O.", "energy_eV": {"HSE06": 13891.927}, "of_which_Kumagai_Oba_correction_eV": 0.08, "nearest_atoms": ["Ca -1.20 -0.01 0.14", "H 1.20 0.01 -0.14", "O 0.92 -0.79 0.34", "O 0.18 1.74 0.41", "O -1.87 -1.46 -1.40", "O -2.22 -1.51 1.44", "O -2.65 1.35 1.28", "O -2.05 1.29 -1.53", "O 2.64 1.27 1.18", "O 0.05 1.18 1.74", "O 2.92 1.19 -1.40", "Hf 1.60 -0.28 2.38", "Hf 1.96 -2.54 -0.31", "O 1.16 -1.80 -2.15", "O 3.05 -1.43 1.40", "O 3.48 -1.33 -1.24", "Hf 1.98 2.80 -0.13", "Hf 2.33 -0.27 -2.87", "Hf 4.17 0.13 0.18", "O -4.14 -1.67 -2.13"], "next_state_found": {"method": "HSE06", "higher_by_eV": {"HSE06": 0.49}, "net_spin_μB": 1, "structure": "One Ca lies on a 7-fold site of Hf, with 7 O at 2.22 to 2.51 Å and 1 H at 2.24 Å. One H lies between the sites, with 1 O at 0.99 Å. Those two atoms are 2.24 Å apart. Of the host's other atoms, these have drawn together: O–O from 2.53 to 1.47 Å. Of the host's other atoms, these have drawn apart: O–Hf from 2.05 to 2.78 Å. Its largest moments, in μB, are 0.63 on O and 0.33 on O."}}, {"method": "HSE06", "charge": 1, "stable_for_fermi_levels_eV": [0.24, 0.9], "net_spin_μB": 0, "structure": "One Ca lies on a 7-fold site of Hf, with 7 O at 2.18 to 2.33 Å and 1 H at 2.43 Å. One H lies between the sites, with 1 O at 0.96 Å. Those two atoms are 2.43 Å apart. Of the host's other atoms, these have drawn together: O–O from 2.79 to 1.45 Å. Of the host's other atoms, these have drawn apart: Hf–O from 2.14 to 3.16 Å.", "energy_eV": {"HSE06": 13892.168}, "of_which_Kumagai_Oba_correction_eV": -0.029, "nearest_atoms": ["Ca -1.20 0.01 0.16", "H 1.20 -0.01 -0.16", "O 0.92 -0.79 0.33", "O 0.17 1.75 0.44", "O -1.77 -1.45 -1.35", "O -2.23 -1.50 1.44", "O -2.66 1.35 1.29", "O -2.09 1.27 -1.52", "O 0.04 1.16 1.76", "O 2.63 1.26 1.18", "O 2.92 1.18 -1.41", "Hf 1.59 -0.29 2.38", "Hf 1.96 -2.55 -0.32", "O 1.17 -1.82 -2.16", "O 3.05 -1.43 1.40", "O 3.48 -1.33 -1.24", "Hf 1.97 2.79 -0.14", "Hf 2.32 -0.28 -2.88", "Hf 4.16 0.13 0.18"], "next_state_found": {"method": "HSE06", "higher_by_eV": {"HSE06": 0.03}, "net_spin_μB": 0, "structure": "One O lies between the sites, with 1 O at 1.45 Å, 2 Hf at 2.17 to 2.78 Å and 1 Ca at 2.21 Å. One Ca lies on a 7-fold site of Hf, with 7 O at 2.19 to 2.32 Å and 1 H at 2.32 Å. One H lies between the sites, with 1 O at 0.96 Å. A 3-fold site of O is empty, 1.12 Å from the O, 2.15 Å from the Ca and 3.70 Å from the H."}}, {"method": "HSE06", "charge": 0, "stable_for_fermi_levels_eV": null, "net_spin_μB": 1, "structure": "One Ca lies on a 7-fold site of Hf, with 1 H at 2.18 Å and 7 O at 2.21 to 2.48 Å. One H lies between the sites, with 1 O at 0.98 Å. Those two atoms are 2.18 Å apart. Its largest moments, in μB, are 0.63 on O and 0.33 on O.", "energy_eV": {"HSE06": 13893.298}, "of_which_Kumagai_Oba_correction_eV": 0}, {"method": "HSE06", "charge": -1, "stable_for_fermi_levels_eV": [0.9, 4.59], "net_spin_μB": 0, "structure": "One Ca lies on a 7-fold site of Hf, with 1 H at 2.17 Å and 7 O at 2.24 to 2.37 Å. One H lies between the sites, with 1 O at 0.99 Å. Those two atoms are 2.17 Å apart.", "energy_eV": {"HSE06": 13893.963}, "of_which_Kumagai_Oba_correction_eV": 0.215, "nearest_atoms": ["Ca -0.97 0.33 0.36", "H 0.97 -0.33 -0.36", "O 0.53 -1.21 -0.46", "O 1.10 1.18 0.50", "O -1.58 1.81 -1.22", "O -2.05 1.90 1.56", "O -2.54 -0.97 1.39", "O -0.06 -0.45 2.32", "O -1.98 -0.88 -1.41", "Hf 2.18 -2.45 -0.14", "O 3.16 -0.82 -1.35", "O 2.76 -0.94 1.27", "O 0.80 -0.43 -3.04", "Hf -0.40 -1.93 -2.34"], "next_state_found": {"method": "HSE06", "higher_by_eV": {"HSE06": 0.05}, "net_spin_μB": 0, "structure": "One Ca lies on a 7-fold site of Hf, with 7 O at 2.18 to 2.41 Å and 1 H at 2.62 Å. One H lies between the sites, with 1 O at 0.97 Å. Those two atoms are 2.62 Å apart."}}, {"method": "HSE06", "charge": -2, "stable_for_fermi_levels_eV": null, "net_spin_μB": 1, "structure": "One Ca lies on a 7-fold site of Hf, with 7 O at 2.18 to 2.40 Å and 1 H at 2.65 Å. One H lies between the sites, with 1 O at 0.97 Å. Those two atoms are 2.65 Å apart. Its largest moments, in μB, are 0.29 on Hf.", "energy_eV": {"HSE06": 13899.755}, "of_which_Kumagai_Oba_correction_eV": 0.563}, {"method": "HSE06", "charge": -3, "stable_for_fermi_levels_eV": [4.59, 5.69], "net_spin_μB": 0, "structure": "One Ca lies on a 7-fold site of Hf, with 7 O at 2.21 to 2.42 Å. One H lies between the sites, with 2 Hf at 2.00 to 2.02 Å and 4 O at 2.22 to 2.25 Å. Those two atoms are 2.90 Å apart.", "energy_eV": {"HSE06": 13903.143}, "of_which_Kumagai_Oba_correction_eV": 1.139, "nearest_atoms": ["Ca -1.34 -0.22 0.50", "H 1.34 0.22 -0.50", "Hf 1.92 0.15 -2.41", "Hf 1.48 2.17 0.02", "O -0.19 -1.96 -0.23", "O 0.20 1.22 1.16", "O 2.69 -1.42 -1.14", "O 3.27 1.23 -0.95", "O 0.85 1.84 -1.98", "O -2.09 1.29 -1.02", "O -0.57 -1.00 2.52", "O -3.04 -1.48 1.58", "O -2.60 1.35 1.77", "O -2.58 -1.40 -1.21", "Hf 3.71 -0.29 0.48", "O 2.16 -1.41 1.48", "O 2.71 1.21 1.69", "O 0.21 -0.91 -2.78"], "next_state_found": {"method": "HSE06", "higher_by_eV": {"HSE06": 0.05}, "net_spin_μB": 0, "structure": "One Ca lies on a 7-fold site of Hf, with 7 O at 2.19 to 2.40 Å. One H lies between the sites, with 3 Hf at 1.98 to 2.21 Å and 4 O at 2.12 to 2.36 Å. Those two atoms are 3.04 Å apart."}}], "search": {"charges_tried": [-5, -4, -3, -2, -1, 0, 1, 2], "r2SCAN_relaxations_in_the_small_cell": 457, "r2SCAN_relaxations_in_the_main_cell": 48, "HSE06_relaxations": 43}, "host_crystal": {"lattice": "relaxed in r²SCAN", "primitive_cell_Å": ["5.1140 0.0000 -0.0063", "0.0000 5.1815 0.0000", "-0.8642 0.0000 5.2243"], "atoms_Å": ["Hf 0.8923 0.2168 1.5230", "Hf 3.3574 4.9648 3.6950", "Hf 3.7896 2.8075 1.0828", "Hf 0.4602 2.3740 4.1351", "O -0.1845 3.8465 2.7241", "O 4.4343 1.3350 2.4938", "O 4.0022 1.2557 5.1060", "O 0.2476 3.9258 0.1120", "O 1.6318 0.8613 3.4243", "O 2.6180 4.3202 1.7937", "O 2.1859 3.4521 4.4058", "O 2.0639 1.7294 0.8121"], "static_permittivity_in_r2SCAN_xx_yy_zz": [19.8, 18.3, 15.0], "supercells": {"small": {"atoms": 96, "nearest_image_Å": 10.6}, "main": {"atoms": 144, "nearest_image_Å": 12.4, "matrix": [[-1, 2, -1], [1, 2, 1], [2, -1, -1]], "k_point": [0.23, -0.23, -0.208]}, "large": {"atoms": 288, "nearest_image_Å": 15.9}}}, "notes_on_the_results": {"notes_with_values_in_HSE06_unless_they_name_another_method": ["Ca_Hf–H_i(+2) has more bonds between the host's anions than at -1, so its further holes may be held by the rearranged host as much as by the defect.", "Ca_Hf–H_i(+1) has more bonds between the host's anions than at -1, so its further holes may be held by the rearranged host as much as by the defect.", "Ca_Hf–H_i(+2) has a state in which atoms of the host have joined or left their sites to take the further holes, which isn't counted. It would lie under the less positive charges for a Fermi level below 0.44 eV. The state that is given lies 0.20 eV above it.", "Ca_Hf(0) has more of the host's atoms off their sites than at -2, so its further carriers may be held by the rearranged host as much as by the defect.", "Ca_Hf(+1) has a state in which atoms of the host have joined or left their sites to take the further holes, which isn't counted. It would lie under the less positive charges for a Fermi level below 0.74 eV.", "Ca_Hf(+2) has a state in which atoms of the host have joined or left their sites to take the further holes, which isn't counted. It would lie under the less positive charges for a Fermi level below 0.63 eV.", "In HSE06 the host traps a hole by itself, 0.10 eV from the band's edge, so a further one that a defect holds no more than 0.05 eV deeper isn't counted."]}, "run_times": ["search of many r²SCAN relaxations, four at a time, in the small cell, 12 runs (96 to 97 atoms): 1,890 to 5,207 s each on 16 vCPUs (AMD EPYC, Intel Xeon).", "r²SCAN relaxation, in the main cell, 49 runs: 79 to 6,888 s each on 8 vCPUs (AMD EPYC, Intel Xeon).", "HSE06 band edges, in the primitive cell (12 atoms): 17 s on 32 vCPUs (AMD EPYC).", "r²SCAN band edges, in the primitive cell, 2 runs (12 atoms): 8 to 42 s each on 32 vCPUs (AMD EPYC).", "HSE06 relaxation, in the main cell, 44 runs: 7 to 52 s each on one H100.", "HSE06 relaxation, in the main cell, which ended unfinished, 2 runs: 45 to 55 s each on one H100.", "r²SCAN relaxation, in the large cell: 94 s on 32 vCPUs (AMD EPYC).", "r²SCAN relaxation, in the large cell, 4 runs: 7 to 17 s each on one H100.", "PBE0 relaxation, in the main cell, 5 runs: 6 to 28 s each on one H100.", "PBE0 band edges, in the primitive cell (12 atoms): 15 s on 32 vCPUs (AMD EPYC)."]}